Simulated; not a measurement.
{"formula": "Sr4Mg3", "space_group": "I4/mmm", "property": "electric field gradients and quadrupole couplings", "method": {"name": "r²SCAN", "program": "dft", "known_error": "In our tests on 74 crystals, 83 quadrupole couplings of various elements lay typically 10% from the measured ones, and within 25% four times in five, though small ones can be far off."}, "notes": ["The gradients are for atoms at rest. Vzz is the tensor's principal value of largest size. A coupling is the size of eQVzz/h, for the isotope's tabulated quadrupole moment Q (Stone, IAEA, INDC(NDS)-0833, 2021). A site's number counts its element's sites in the structure's order."], "caution": "Some of these results are doubtful; see the notes after them.", "structure": {"cell": {"a": 4.101, "c": 33.468}, "sites": [["Sr", "4e", 0, 0, 0.1617], ["Sr", "4e", 0, 0, 0.4361], ["Mg", "2a", 0, 0, 0], ["Mg", "4e", 0, 0, 0.2713]], "relaxed_in": "r²SCAN", "starting_structure": "a calculated one from the Alexandria database"}, "values": {"sites": {"Sr1": {"Vzz_1e21_V_per_m2": -1.08, "asymmetry": 0.0, "isotope": "87Sr", "quadrupole_coupling_size_MHz": 7.99, "highest_NQR_line_MHz": 1.33}, "Sr2": {"Vzz_1e21_V_per_m2": -0.68, "asymmetry": 0.0, "isotope": "87Sr", "quadrupole_coupling_size_MHz": 5.04, "highest_NQR_line_MHz": 0.839}, "Mg1": {"Vzz_1e21_V_per_m2": 0.28, "asymmetry": 0.0, "Vzz_axis": "along c", "isotope": "25Mg", "quadrupole_coupling_size_MHz": 1.34, "highest_NQR_line_MHz": 0.403}, "Mg2": {"Vzz_1e21_V_per_m2": -0.03}}}, "ground_state": {"method": "r²SCAN", "program": "dft", "energy_above_hull_meV_per_atom": 61, "magnetic_order": "none"}, "notes_on_the_results": {"notes": ["At Mg2, a coarser mesh of k-points changes the gradient by 95%.", "At Sr1 and Sr2, a coarser mesh of k-points may change the gradient by up to a quarter, or by 0.04 × 10²¹ V/m² where it is small.", "At Mg2 the asymmetry comes out as 0.00, with Vzz along c, and 25Mg's coupling and highest NQR line as 0.145 and 0.044 MHz. Only Vzz is given as a value, and it shows only that the gradient is near zero, since in a metal so small a one may be mostly the k-mesh's noise."]}, "run_times": {"this_property": ["r²SCAN single point with electric field gradients (7 atoms, 1,600 k-points): 9 s on 16 vCPUs (AMD EPYC).", "r²SCAN single point with electric field gradients (7 atoms, 648 k-points): 15 s on 4 vCPUs (AMD EPYC).", "Together these used 3.4 vCPU-minutes."]}}